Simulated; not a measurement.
{"material": "amorphous B₁O₁.₀₉N₀.₂₇ on 4H-SiC", "family": "amorphous insulators on GaN and silicon carbide", "design": {"channel": "4H-SiC", "host": "B", "guest": null, "share": 0.1, "nitrogen": 0.2}, "what": "one periodic stack of amorphous B₁O₁.₀₉N₀.₂₇ and 4H-SiC(0001), with two interfaces", "formula": "B55C120H24N17O69Si120", "method": "Quenched from the melt with the learned potential PET-MAD, and partly relaxed in r²SCAN with the channel's inner planes held. The barriers use this stack's line-up, HSE06 edges for the channel, and dielectric-dependent PBE0 edges for the vibrating glass. The channel is two mirrored halves, whose backs are capped with hydrogen and face each other across a gap.", "check_against_measurements": {"summary": "Barriers for holes were compared with 18 photoemission values from three groups, mostly of simple oxides on GaN. A change of insulator within one group's values was 0.63 eV off, against 1.03 eV for predicting no change, but among the metal oxides alone it was hardly better than predicting no change. Barriers for electrons failed the same check (1.6 eV off, no better than no change), and oxynitrides, the interface's own dipole and the other properties are unchecked.", "properties": {"barrier for holes": {"bar": "missed, with an error in a change of 0.63 eV, where 0.5 was allowed and predicting no change gives 1.03", "least_change_taken_as_resolved": "0.65 eV"}}, "failed": {"barrier for electrons": "an error in a change of 1.63 eV, against a bar of 0.50 and 1.60 for predicting no change"}}, "known_limit": "Against 12 measured cases on GaN and SiC, ten of this method's conduction edges were within about 0.8 eV, as often high as low. MgO's was about 3 eV too low, and that of an oxide of Al and Ti 1.5 eV too high. So a change in the barrier for electrons between insulators was no better than predicting none.", "caveats": ["By our own rule, a cell is partly crystallised if its cations' strongest Bragg peak is over half a perfect crystal's. Glassy ones have 0.15 to 0.4 of it, and some lie between.", "The hybrid's gaps of these glasses can miss those of real films by about 2 eV either way. Silica's is 9.9 eV against a measured 8.9 (Afanas'ev and Stesmans, 2000), and MgO's barriers on GaN are 2.3 eV for holes and 0.1 for electrons, against a measured 1.2 and 2.8 (Supardan and colleagues, 2019)."], "quench_ps": 13.8, "partly_crystallised": false, "strongest_bragg_peak_of_the_cations": 0.153, "barriers_ev": {"electrons": 2.554, "holes": 2.676}, "r2scan_gap_at_one_k_point_ev": 2.872, "largest_force_left_ev_angstrom": 0.08, "structure_from_learned_potential": {"lattice_angstrom": [[9.228, 5.328, 0.0], [-9.228, 5.328, 0.0], [0.0, 0.0, 46.343]], "sites_fractional": [["Si", 0.9993, 0.4951, 0.591], ["Si", 0.169, 0.8434, 0.5943], ["Si", 0.994, 0.0036, 0.5912], ["Si", 0.1635, 0.3363, 0.5892], ["Si", 0.3365, 0.6718, 0.5911], ["Si", 0.3281, 0.1788, 0.5922], ["Si", 0.5062, 0.5043, 0.5915], ["Si", 0.6724, 0.8399, 0.5903], ["Si", 0.5048, 0.0054, 0.5913], ["Si", 0.6749, 0.3369, 0.5913], ["Si", 0.836, 0.6708, 0.592], ["Si", 0.8339, 0.1631, 0.5899], ["C", 0.1667, 0.6709, 0.5801], ["C", 0.335, 0.0084, 0.5802], ["C", 0.1627, 0.1689, 0.5769], ["C", 0.3362, 0.5037, 0.5782], ["C", 0.5014, 0.8366, 0.5778], ["C", 0.5038, 0.3356, 0.579], ["C", 0.6701, 0.6704, 0.5778], ["C", 0.8331, 0.0011, 0.5749], ["C", 0.6691, 0.1695, 0.5775], ["C", 0.8374, 0.5046, 0.5778], ["C", 0.0024, 0.838, 0.5791], ["C", 0.9986, 0.3334, 0.5761], ["Si", 0.1663, 0.6678, 0.5378], ["Si", 0.3333, 0.0017, 0.538], ["Si", 0.1655, 0.1665, 0.5367], ["Si", 0.3342, 0.501, 0.5371], ["Si", 0.5004, 0.8339, 0.537], ["Si", 0.5006, 0.3333, 0.5375], ["Si", 0.6676, 0.6674, 0.5371], ["Si", 0.8335, 0.0001, 0.5358], ["Si", 0.6669, 0.167, 0.5369], ["Si", 0.8341, 0.5009, 0.5371], ["Si", 0.0005, 0.8341, 0.5377], ["Si", 0.9994, 0.3329, 0.5362], ["C", 0.1667, 0.5, 0.5235], ["C", 0.3333, 0.8333, 0.5235], ["C", 0.1667, 1.0, 0.5235], ["C", 0.3333, 0.3333, 0.5235], ["C", 0.5, 0.6667, 0.5235], ["C", 0.5, 0.1667, 0.5235], ["C", 0.6667, 0.5, 0.5235], ["C", 0.8333, 0.8333, 0.5235], ["C", 0.6667, 1.0, 0.5235], ["C", 0.8333, 0.3333, 0.5235], ["C", 0.0, 0.6667, 0.5235], ["C", 0.0, 0.1667, 0.5235], ["Si", 0.1667, 0.5, 0.4827], ["Si", 0.3333, 0.8333, 0.4827], ["Si", 0.1667, 1.0, 0.4827], ["Si", 0.3333, 0.3333, 0.4827], ["Si", 0.5, 0.6667, 0.4827], ["Si", 0.5, 0.1667, 0.4827], ["Si", 0.6667, 0.5, 0.4827], ["Si", 0.8333, 0.8333, 0.4827], ["Si", 0.6667, 1.0, 0.4827], ["Si", 0.8333, 0.3333, 0.4827], ["Si", 0.0, 0.6667, 0.4827], ["Si", 0.0, 0.1667, 0.4827], ["C", 0.1667, 0.6667, 0.4691], ["C", 0.3333, 0.0, 0.4691], ["C", 0.1667, 0.1667, 0.4691], ["C", 0.3333, 0.5, 0.4691], ["C", 0.5, 0.8333, 0.4691], ["C", 0.5, 0.3333, 0.4691], ["C", 0.6667, 0.6667, 0.4691], ["C", 0.8333, 0.0, 0.4691], ["C", 0.6667, 0.1667, 0.4691], ["C", 0.8333, 0.5, 0.4691], ["C", 0.0, 0.8333, 0.4691], ["C", 0.0, 0.3333, 0.4691], ["Si", 0.1667, 0.6667, 0.4283], ["Si", 0.3333, 0.0, 0.4283], ["Si", 0.1667, 0.1667, 0.4283], ["Si", 0.3333, 0.5, 0.4283], ["Si", 0.5, 0.8333, 0.4283], ["Si", 0.5, 0.3333, 0.4283], ["Si", 0.6667, 0.6667, 0.4283], ["Si", 0.8333, 0.0, 0.4283], ["Si", 0.6667, 0.1667, 0.4283], ["Si", 0.8333, 0.5, 0.4283], ["Si", 0.0, 0.8333, 0.4283], ["Si", 0.0, 0.3333, 0.4283], ["C", 1.0, 0.5, 0.4149], ["C", 0.1667, 0.8333, 0.4149], ["C", 0.0, 0.0, 0.4149], ["C", 0.1667, 0.3333, 0.4149], ["C", 0.3333, 0.6667, 0.4149], ["C", 0.3333, 0.1667, 0.4149], ["C", 0.5, 0.5, 0.4149], ["C", 0.6667, 0.8333, 0.4149], ["C", 0.5, 1.0, 0.4149], ["C", 0.6667, 0.3333, 0.4149], ["C", 0.8333, 0.6667, 0.4149], ["C", 0.8333, 0.1667, 0.4149], ["Si", 1.0, 0.5, 0.374], ["Si", 0.1667, 0.8333, 0.374], ["Si", 0.0, 0.0, 0.374], ["Si", 0.1667, 0.3333, 0.374], ["Si", 0.3333, 0.6667, 0.374], ["Si", 0.3333, 0.1667, 0.374], ["Si", 0.5, 0.5, 0.374], ["Si", 0.6667, 0.8333, 0.374], ["Si", 0.5, 1.0, 0.374], ["Si", 0.6667, 0.3333, 0.374], ["Si", 0.8333, 0.6667, 0.374], ["Si", 0.8333, 0.1667, 0.374], ["C", 0.1667, 0.6667, 0.3604], ["C", 0.3333, 0.0, 0.3604], ["C", 0.1667, 0.1667, 0.3604], ["C", 0.3333, 0.5, 0.3604], ["C", 0.5, 0.8333, 0.3604], ["C", 0.5, 0.3333, 0.3604], ["C", 0.6667, 0.6667, 0.3604], ["C", 0.8333, 0.0, 0.3604], ["C", 0.6667, 0.1667, 0.3604], ["C", 0.8333, 0.5, 0.3604], ["C", 0.0, 0.8333, 0.3604], ["C", 0.0, 0.3333, 0.3604], ["H", 0.1667, 0.6667, 0.3373], ["H", 0.3333, 0.0, 0.3373], ["H", 0.1667, 0.1667, 0.3373], ["H", 0.3333, 0.5, 0.3373], ["H", 0.5, 0.8333, 0.3373], ["H", 0.5, 0.3333, 0.3373], ["H", 0.6667, 0.6667, 0.3373], ["H", 0.8333, 0.0, 0.3373], ["H", 0.6667, 0.1667, 0.3373], ["H", 0.8333, 0.5, 0.3373], ["H", 0.0, 0.8333, 0.3373], ["H", 0.0, 0.3333, 0.3373], ["Si", 0.0026, 0.5002, 0.9996], ["Si", 0.1669, 0.8352, 0.9988], ["Si", 0.9941, 0.9945, 0.0002], ["Si", 0.1621, 0.3362, 0.9988], ["Si", 0.339, 0.6696, 1.0], ["Si", 0.3329, 0.1701, 0.9982], ["Si", 0.5077, 0.5016, 0.0018], ["Si", 0.6599, 0.8314, 0.0015], ["Si", 0.4977, 0.001, 0.0018], ["Si", 0.6687, 0.3302, 0.9999], ["Si", 0.8297, 0.6706, 0.0011], ["Si", 0.8308, 0.1702, 0.0013], ["C", 0.1693, 0.6684, 0.0122], ["C", 0.3305, 0.0021, 0.0129], ["C", 0.1625, 0.1671, 0.0115], ["C", 0.3349, 0.4992, 0.0123], ["C", 0.4978, 0.8348, 0.0151], ["C", 0.5021, 0.3321, 0.0134], ["C", 0.6661, 0.6697, 0.0157], ["C", 0.8302, 0.0004, 0.0128], ["C", 0.6648, 0.166, 0.0151], ["C", 0.8341, 0.5019, 0.012], ["C", 0.0002, 0.8323, 0.0139], ["C", 0.9989, 0.3344, 0.0144], ["Si", 0.1673, 0.6673, 0.0538], ["Si", 0.3323, 0.0004, 0.054], ["Si", 0.1659, 0.1669, 0.0535], ["Si", 0.3334, 0.4997, 0.0539], ["Si", 0.4994, 0.8334, 0.0551], ["Si", 0.5004, 0.3325, 0.0542], ["Si", 0.6666, 0.6673, 0.0554], ["Si", 0.8329, 0.0001, 0.0542], ["Si", 0.6662, 0.1667, 0.0551], ["Si", 0.8335, 0.5002, 0.0538], ["Si", 0.0004, 0.8331, 0.0544], ["Si", 1.0, 0.3335, 0.0546], ["C", 0.1667, 0.5, 0.0678], ["C", 0.3333, 0.8333, 0.0678], ["C", 0.1667, 1.0, 0.0678], ["C", 0.3333, 0.3333, 0.0678], ["C", 0.5, 0.6667, 0.0678], ["C", 0.5, 0.1667, 0.0678], ["C", 0.6667, 0.5, 0.0678], ["C", 0.8333, 0.8333, 0.0678], ["C", 0.6667, 1.0, 0.0678], ["C", 0.8333, 0.3333, 0.0678], ["C", 0.0, 0.6667, 0.0678], ["C", 0.0, 0.1667, 0.0678], ["Si", 0.1667, 0.5, 0.1087], ["Si", 0.3333, 0.8333, 0.1087], ["Si", 0.1667, 1.0, 0.1087], ["Si", 0.3333, 0.3333, 0.1087], ["Si", 0.5, 0.6667, 0.1087], ["Si", 0.5, 0.1667, 0.1087], ["Si", 0.6667, 0.5, 0.1087], ["Si", 0.8333, 0.8333, 0.1087], ["Si", 0.6667, 1.0, 0.1087], ["Si", 0.8333, 0.3333, 0.1087], ["Si", 0.0, 0.6667, 0.1087], ["Si", 0.0, 0.1667, 0.1087], ["C", 0.1667, 0.6667, 0.1223], ["C", 0.3333, 0.0, 0.1223], ["C", 0.1667, 0.1667, 0.1223], ["C", 0.3333, 0.5, 0.1223], ["C", 0.5, 0.8333, 0.1223], ["C", 0.5, 0.3333, 0.1223], ["C", 0.6667, 0.6667, 0.1223], ["C", 0.8333, 0.0, 0.1223], ["C", 0.6667, 0.1667, 0.1223], ["C", 0.8333, 0.5, 0.1223], ["C", 0.0, 0.8333, 0.1223], ["C", 0.0, 0.3333, 0.1223], ["Si", 0.1667, 0.6667, 0.163], ["Si", 0.3333, 0.0, 0.163], ["Si", 0.1667, 0.1667, 0.163], ["Si", 0.3333, 0.5, 0.163], ["Si", 0.5, 0.8333, 0.163], ["Si", 0.5, 0.3333, 0.163], ["Si", 0.6667, 0.6667, 0.163], ["Si", 0.8333, 0.0, 0.163], ["Si", 0.6667, 0.1667, 0.163], ["Si", 0.8333, 0.5, 0.163], ["Si", 0.0, 0.8333, 0.163], ["Si", 0.0, 0.3333, 0.163], ["C", 1.0, 0.5, 0.1765], ["C", 0.1667, 0.8333, 0.1765], ["C", 0.0, 0.0, 0.1765], ["C", 0.1667, 0.3333, 0.1765], ["C", 0.3333, 0.6667, 0.1765], ["C", 0.3333, 0.1667, 0.1765], ["C", 0.5, 0.5, 0.1765], ["C", 0.6667, 0.8333, 0.1765], ["C", 0.5, 1.0, 0.1765], ["C", 0.6667, 0.3333, 0.1765], ["C", 0.8333, 0.6667, 0.1765], ["C", 0.8333, 0.1667, 0.1765], ["Si", 1.0, 0.5, 0.2173], ["Si", 0.1667, 0.8333, 0.2173], ["Si", 0.0, 0.0, 0.2173], ["Si", 0.1667, 0.3333, 0.2173], ["Si", 0.3333, 0.6667, 0.2173], ["Si", 0.3333, 0.1667, 0.2173], ["Si", 0.5, 0.5, 0.2173], ["Si", 0.6667, 0.8333, 0.2173], ["Si", 0.5, 1.0, 0.2173], ["Si", 0.6667, 0.3333, 0.2173], ["Si", 0.8333, 0.6667, 0.2173], ["Si", 0.8333, 0.1667, 0.2173], ["C", 0.1667, 0.6667, 0.2309], ["C", 0.3333, 0.0, 0.2309], ["C", 0.1667, 0.1667, 0.2309], ["C", 0.3333, 0.5, 0.2309], ["C", 0.5, 0.8333, 0.2309], ["C", 0.5, 0.3333, 0.2309], ["C", 0.6667, 0.6667, 0.2309], ["C", 0.8333, 0.0, 0.2309], ["C", 0.6667, 0.1667, 0.2309], ["C", 0.8333, 0.5, 0.2309], ["C", 0.0, 0.8333, 0.2309], ["C", 0.0, 0.3333, 0.2309], ["H", 0.1667, 0.6667, 0.254], ["H", 0.3333, 0.0, 0.254], ["H", 0.1667, 0.1667, 0.254], ["H", 0.3333, 0.5, 0.254], ["H", 0.5, 0.8333, 0.254], ["H", 0.5, 0.3333, 0.254], ["H", 0.6667, 0.6667, 0.254], ["H", 0.8333, 0.0, 0.254], ["H", 0.6667, 0.1667, 0.254], ["H", 0.8333, 0.5, 0.254], ["H", 0.0, 0.8333, 0.254], ["H", 0.0, 0.3333, 0.254], ["N", 0.2791, 0.962, 0.8634], ["O", 0.1465, 0.3565, 0.9636], ["B", 0.902, 0.3293, 0.7603], ["N", 0.0054, 0.8342, 0.9261], ["B", 0.1807, 0.2378, 0.7803], ["O", 0.4082, 0.5938, 0.6667], ["O", 0.8569, 0.4013, 0.9018], ["B", 0.1335, 0.5891, 0.7711], ["O", 0.3211, 0.0278, 0.813], ["O", 0.1972, 0.5905, 0.7963], ["O", 0.4078, 0.3655, 0.9196], ["O", 0.4402, 0.1334, 0.8986], ["B", 0.7214, 0.217, 0.9525], ["O", 0.0919, 0.7241, 0.8425], ["O", 0.2292, 0.6591, 0.6723], ["B", 0.067, 0.3916, 0.6406], ["B", 0.4245, 0.0428, 0.7936], ["O", 0.3671, 0.9603, 0.6652], ["B", 0.0018, 0.4466, 0.8986], ["O", 0.0819, 0.4009, 0.672], ["B", 0.653, 0.0981, 0.8117], ["B", 0.3202, 0.6625, 0.8129], ["B", 0.133, 0.8439, 0.8589], ["O", 0.2987, 0.645, 0.8423], ["O", 0.567, 0.1445, 0.7988], ["B", 0.6381, 0.4915, 0.7929], ["B", 0.3859, 0.3755, 0.8126], ["O", 0.5471, 0.5125, 0.9672], ["B", 0.0036, 0.5966, 0.8577], ["B", 0.5191, 0.4958, 0.9088], ["B", 0.2685, 0.1588, 0.6814], ["B", 0.4698, 0.5526, 0.6475], ["B", 0.5745, 0.8625, 0.7952], ["O", 0.1766, 0.8695, 0.6298], ["O", 0.7018, 0.8946, 0.861], ["O", 0.5243, 0.0096, 0.6262], ["O", 0.4662, 0.2015, 0.8491], ["O", 0.6529, 0.1299, 0.9288], ["O", 0.8329, 0.1356, 0.6245], ["B", 0.2437, 0.9494, 0.6542], ["B", 0.0814, 0.8871, 0.73], ["B", 0.6715, 0.5934, 0.9512], ["N", 0.461, 0.7454, 0.8018], ["B", 0.703, 0.3215, 0.7298], ["B", 0.1223, 0.5417, 0.6859], ["B", 0.9796, 0.0214, 0.7529], ["O", 0.5133, 0.8655, 0.9284], ["N", 0.1813, 0.7121, 0.7509], ["N", 0.6861, 0.0032, 0.7925], ["B", 0.273, 0.3794, 0.7349], ["B", 0.7625, 0.8085, 0.8678], ["O", 0.6493, 0.5801, 0.9222], ["B", 0.3286, 0.6525, 0.6548], ["B", 0.5002, 0.784, 0.9527], ["O", 0.4, 0.3806, 0.7309], ["B", 0.7073, 0.7051, 0.6985], ["N", 0.5205, 0.5081, 0.6278], ["N", 0.154, 0.3403, 0.6267], ["O", 0.9931, 0.9443, 0.7306], ["O", 0.0302, 0.8572, 0.8736], ["O", 0.6293, 0.8168, 0.9662], ["O", 0.0863, 0.0975, 0.7729], ["O", 0.2086, 0.951, 0.7449], ["B", 0.8443, 0.4345, 0.64], ["B", 0.2606, 0.8676, 0.7567], ["B", 0.779, 0.4326, 0.8823], ["N", 0.812, 0.6881, 0.9641], ["N", 0.0731, 0.527, 0.8724], ["O", 0.8415, 0.6719, 0.6271], ["O", 0.1895, 0.0207, 0.6702], ["N", 0.6927, 0.1159, 0.8412], ["B", 0.5521, 0.9992, 0.9397], ["O", 0.4979, 0.543, 0.8834], ["B", 0.7027, 0.0076, 0.8517], ["O", 0.0036, 0.4716, 0.7641], ["O", 0.8194, 0.1869, 0.9661], ["B", 0.3865, 0.4756, 0.8638], ["B", 0.2071, 0.5415, 0.8614], ["O", 0.6439, 0.7896, 0.6975], ["B", 0.4618, 0.3137, 0.7169], ["O", 0.2505, 0.4473, 0.871], ["N", 0.8113, 0.9971, 0.6684], ["O", 0.8436, 0.516, 0.663], ["B", 0.7716, 0.5956, 0.8423], ["B", 0.6632, 0.8933, 0.6781], ["B", 0.0904, 0.6732, 0.7251], ["O", 0.7687, 0.6885, 0.6743], ["O", 0.3867, 0.9447, 0.7717], ["N", 0.337, 0.1862, 0.9622], ["O", 0.0739, 0.4186, 0.9198], ["O", 0.3423, 0.6874, 0.6267], ["O", 0.9703, 0.9564, 0.9654], ["B", 0.8304, 0.003, 0.6344], ["B", 0.5156, 0.2297, 0.877], ["O", 0.7182, 0.5217, 0.8175], ["B", 0.9556, 0.8411, 0.8981], ["O", 0.4261, 0.4465, 0.8381], ["O", 0.7117, 0.5385, 0.7674], ["O", 0.4971, 0.9989, 0.9668], ["O", 0.965, 0.0071, 0.6257], ["B", 0.8155, 0.6247, 0.6551], ["N", 0.852, 0.5474, 0.8615], ["O", 0.0089, 0.1863, 0.7016], ["O", 0.3857, 0.1964, 0.6992], ["O", 0.3684, 0.6867, 0.9644], ["O", 0.1653, 0.8364, 0.9634], ["O", 0.038, 0.7596, 0.7155], ["O", 0.0534, 0.5503, 0.7089], ["N", 0.7938, 0.2858, 0.7387], ["O", 0.5473, 0.9061, 0.6709], ["O", 0.9003, 0.2263, 0.7788], ["O", 0.7009, 0.8686, 0.6248], ["B", 0.3572, 0.0665, 0.8415], ["O", 0.6314, 0.3588, 0.8841], ["O", 0.2458, 0.2703, 0.8068], ["O", 0.213, 0.4133, 0.7127], ["O", 0.2589, 0.9092, 0.9158], ["O", 0.8456, 0.0049, 0.7554], ["O", 0.0182, 0.4905, 0.9643], ["O", 0.7537, 0.7129, 0.8476], ["O", 0.8255, 0.8366, 0.8942], ["B", 0.8109, 0.0795, 0.7748], ["B", 0.1439, 0.3162, 0.6899], ["B", 0.9223, 0.8258, 0.9517], ["N", 0.2248, 0.2632, 0.6718], ["O", 0.2095, 0.3475, 0.7612], ["B", 0.2251, 0.2689, 0.6411], ["B", 0.9118, 0.09, 0.6858], ["B", 0.6731, 0.5227, 0.739], ["B", 0.3796, 0.2818, 0.9421], ["B", 0.3226, 0.0008, 0.893], ["O", 0.2983, 0.2094, 0.6262], ["O", 0.6819, 0.3107, 0.9645], ["O", 0.4902, 0.4091, 0.792], ["N", 0.6147, 0.3784, 0.724], ["B", 0.0775, 0.4199, 0.9493], ["N", 0.9821, 0.4505, 0.6284], ["B", 0.4832, 0.961, 0.6533], ["O", 0.7143, 0.3509, 0.6263], ["O", 0.6986, 0.6419, 0.7245], ["B", 0.1477, 0.8629, 0.9349]]}, "structure_after_r2scan": {"lattice_angstrom": [[9.228, 5.328, 0.0], [-9.228, 5.328, 0.0], [0.0, 0.0, 46.343]], "sites_fractional": [["Si", 0.9975, 0.4911, 0.5908], ["Si", 0.1667, 0.8378, 0.5934], ["Si", 0.9926, 0.9998, 0.591], ["Si", 0.1632, 0.3329, 0.5889], ["Si", 0.3341, 0.6682, 0.5915], ["Si", 0.3263, 0.1741, 0.592], ["Si", 0.5053, 0.5018, 0.5917], ["Si", 0.6709, 0.8366, 0.5902], ["Si", 0.5027, 0.0018, 0.5917], ["Si", 0.6726, 0.3335, 0.5911], ["Si", 0.8354, 0.6678, 0.5913], ["Si", 0.8324, 0.1599, 0.5901], ["C", 0.1651, 0.667, 0.5798], ["C", 0.3338, 0.0048, 0.5801], ["C", 0.1615, 0.1654, 0.5766], ["C", 0.3353, 0.5015, 0.5782], ["C", 0.4993, 0.8333, 0.5782], ["C", 0.502, 0.3326, 0.579], ["C", 0.669, 0.6678, 0.5777], ["C", 0.8318, 0.9984, 0.5749], ["C", 0.6673, 0.166, 0.5777], ["C", 0.8357, 0.5012, 0.5776], ["C", 0.0014, 0.8353, 0.5787], ["C", 0.9976, 0.3299, 0.576], ["Si", 0.1659, 0.6668, 0.5378], ["Si", 0.3332, 0.0012, 0.538], ["Si", 0.1651, 0.1658, 0.5366], ["Si", 0.3341, 0.5008, 0.5372], ["Si", 0.5, 0.8333, 0.5372], ["Si", 0.5004, 0.3328, 0.5375], ["Si", 0.6673, 0.667, 0.5371], ["Si", 0.8333, 0.9998, 0.5359], ["Si", 0.6667, 0.1663, 0.537], ["Si", 0.834, 0.5003, 0.537], ["Si", 0.0003, 0.8338, 0.5375], ["Si", 0.9992, 0.3322, 0.5362], ["C", 0.1667, 0.5, 0.5235], ["C", 0.3333, 0.8333, 0.5235], ["C", 0.1667, 1.0, 0.5235], ["C", 0.3333, 0.3333, 0.5235], ["C", 0.5, 0.6667, 0.5235], ["C", 0.5, 0.1667, 0.5235], ["C", 0.6667, 0.5, 0.5235], ["C", 0.8333, 0.8333, 0.5235], ["C", 0.6667, 1.0, 0.5235], ["C", 0.8333, 0.3333, 0.5235], ["C", 0.0, 0.6667, 0.5235], ["C", 0.0, 0.1667, 0.5235], ["Si", 0.1667, 0.5, 0.4827], ["Si", 0.3333, 0.8333, 0.4827], ["Si", 0.1667, 1.0, 0.4827], ["Si", 0.3333, 0.3333, 0.4827], ["Si", 0.5, 0.6667, 0.4827], ["Si", 0.5, 0.1667, 0.4827], ["Si", 0.6667, 0.5, 0.4827], ["Si", 0.8333, 0.8333, 0.4827], ["Si", 0.6667, 1.0, 0.4827], ["Si", 0.8333, 0.3333, 0.4827], ["Si", 0.0, 0.6667, 0.4827], ["Si", 0.0, 0.1667, 0.4827], ["C", 0.1667, 0.6667, 0.4691], ["C", 0.3333, 0.0, 0.4691], ["C", 0.1667, 0.1667, 0.4691], ["C", 0.3333, 0.5, 0.4691], ["C", 0.5, 0.8333, 0.4691], ["C", 0.5, 0.3333, 0.4691], ["C", 0.6667, 0.6667, 0.4691], ["C", 0.8333, 0.0, 0.4691], ["C", 0.6667, 0.1667, 0.4691], ["C", 0.8333, 0.5, 0.4691], ["C", 0.0, 0.8333, 0.4691], ["C", 0.0, 0.3333, 0.4691], ["Si", 0.1667, 0.6667, 0.4283], ["Si", 0.3333, 0.0, 0.4283], ["Si", 0.1667, 0.1667, 0.4283], ["Si", 0.3333, 0.5, 0.4283], ["Si", 0.5, 0.8333, 0.4283], ["Si", 0.5, 0.3333, 0.4283], ["Si", 0.6667, 0.6667, 0.4283], ["Si", 0.8333, 0.0, 0.4283], ["Si", 0.6667, 0.1667, 0.4283], ["Si", 0.8333, 0.5, 0.4283], ["Si", 0.0, 0.8333, 0.4283], ["Si", 0.0, 0.3333, 0.4283], ["C", 1.0, 0.5, 0.4149], ["C", 0.1667, 0.8333, 0.4149], ["C", 0.0, 0.0, 0.4149], ["C", 0.1667, 0.3333, 0.4149], ["C", 0.3333, 0.6667, 0.4149], ["C", 0.3333, 0.1667, 0.4149], ["C", 0.5, 0.5, 0.4149], ["C", 0.6667, 0.8333, 0.4149], ["C", 0.5, 1.0, 0.4149], ["C", 0.6667, 0.3333, 0.4149], ["C", 0.8333, 0.6667, 0.4149], ["C", 0.8333, 0.1667, 0.4149], ["Si", 1.0, 0.5, 0.374], ["Si", 0.1667, 0.8333, 0.374], ["Si", 0.0, 0.0, 0.374], ["Si", 0.1667, 0.3333, 0.374], ["Si", 0.3333, 0.6667, 0.374], ["Si", 0.3333, 0.1667, 0.374], ["Si", 0.5, 0.5, 0.374], ["Si", 0.6667, 0.8333, 0.374], ["Si", 0.5, 1.0, 0.374], ["Si", 0.6667, 0.3333, 0.374], ["Si", 0.8333, 0.6667, 0.374], ["Si", 0.8333, 0.1667, 0.374], ["C", 0.1667, 0.6667, 0.3604], ["C", 0.3333, 0.0, 0.3604], ["C", 0.1667, 0.1667, 0.3604], ["C", 0.3333, 0.5, 0.3604], ["C", 0.5, 0.8333, 0.3604], ["C", 0.5, 0.3333, 0.3604], ["C", 0.6667, 0.6667, 0.3604], ["C", 0.8333, 0.0, 0.3604], ["C", 0.6667, 0.1667, 0.3604], ["C", 0.8333, 0.5, 0.3604], ["C", 0.0, 0.8333, 0.3604], ["C", 0.0, 0.3333, 0.3604], ["H", 0.1667, 0.6667, 0.3373], ["H", 0.3333, 0.0, 0.3373], ["H", 0.1667, 0.1667, 0.3373], ["H", 0.3333, 0.5, 0.3373], ["H", 0.5, 0.8333, 0.3373], ["H", 0.5, 0.3333, 0.3373], ["H", 0.6667, 0.6667, 0.3373], ["H", 0.8333, 0.0, 0.3373], ["H", 0.6667, 0.1667, 0.3373], ["H", 0.8333, 0.5, 0.3373], ["H", 0.0, 0.8333, 0.3373], ["H", 0.0, 0.3333, 0.3373], ["Si", 0.0046, 0.4986, 0.9991], ["Si", 0.1668, 0.8332, 0.9992], ["Si", 0.9945, 0.9936, 0.0001], ["Si", 0.1638, 0.3343, 0.9994], ["Si", 0.339, 0.6685, 0.0], ["Si", 0.3328, 0.1673, 0.9987], ["Si", 0.508, 0.5008, 0.0013], ["Si", 0.6603, 0.8302, 0.0014], ["Si", 0.498, 0.9997, 0.0018], ["Si", 0.6692, 0.3293, 0.9999], ["Si", 0.8303, 0.6699, 0.0011], ["Si", 0.8319, 0.1693, 0.0013], ["C", 0.1694, 0.667, 0.0122], ["C", 0.331, 0.0001, 0.0132], ["C", 0.1631, 0.1654, 0.0118], ["C", 0.336, 0.4987, 0.0124], ["C", 0.4984, 0.834, 0.0151], ["C", 0.5024, 0.3313, 0.0133], ["C", 0.6661, 0.6683, 0.0156], ["C", 0.8306, 0.9995, 0.0128], ["C", 0.6652, 0.165, 0.015], ["C", 0.8356, 0.5011, 0.0117], ["C", 0.0007, 0.8318, 0.0141], ["C", 0.9998, 0.3332, 0.0145], ["Si", 0.1673, 0.6669, 0.0538], ["Si", 0.3325, 1.0, 0.0541], ["Si", 0.1657, 0.1664, 0.0536], ["Si", 0.3339, 0.4997, 0.0539], ["Si", 0.4995, 0.8333, 0.055], ["Si", 0.5005, 0.3324, 0.0541], ["Si", 0.6664, 0.6671, 0.0552], ["Si", 0.8327, 0.9999, 0.0542], ["Si", 0.6661, 0.1664, 0.0549], ["Si", 0.8339, 0.5001, 0.0537], ["Si", 0.0004, 0.8329, 0.0544], ["Si", 0.9999, 0.3333, 0.0546], ["C", 0.1667, 0.5, 0.0678], ["C", 0.3333, 0.8333, 0.0678], ["C", 0.1667, 1.0, 0.0678], ["C", 0.3333, 0.3333, 0.0678], ["C", 0.5, 0.6667, 0.0678], ["C", 0.5, 0.1667, 0.0678], ["C", 0.6667, 0.5, 0.0678], ["C", 0.8333, 0.8333, 0.0678], ["C", 0.6667, 1.0, 0.0678], ["C", 0.8333, 0.3333, 0.0678], ["C", 0.0, 0.6667, 0.0678], ["C", 0.0, 0.1667, 0.0678], ["Si", 0.1667, 0.5, 0.1087], ["Si", 0.3333, 0.8333, 0.1087], ["Si", 0.1667, 1.0, 0.1087], ["Si", 0.3333, 0.3333, 0.1087], ["Si", 0.5, 0.6667, 0.1087], ["Si", 0.5, 0.1667, 0.1087], ["Si", 0.6667, 0.5, 0.1087], ["Si", 0.8333, 0.8333, 0.1087], ["Si", 0.6667, 1.0, 0.1087], ["Si", 0.8333, 0.3333, 0.1087], ["Si", 0.0, 0.6667, 0.1087], ["Si", 0.0, 0.1667, 0.1087], ["C", 0.1667, 0.6667, 0.1223], ["C", 0.3333, 0.0, 0.1223], ["C", 0.1667, 0.1667, 0.1223], ["C", 0.3333, 0.5, 0.1223], ["C", 0.5, 0.8333, 0.1223], ["C", 0.5, 0.3333, 0.1223], ["C", 0.6667, 0.6667, 0.1223], ["C", 0.8333, 0.0, 0.1223], ["C", 0.6667, 0.1667, 0.1223], ["C", 0.8333, 0.5, 0.1223], ["C", 0.0, 0.8333, 0.1223], ["C", 0.0, 0.3333, 0.1223], ["Si", 0.1667, 0.6667, 0.163], ["Si", 0.3333, 0.0, 0.163], ["Si", 0.1667, 0.1667, 0.163], ["Si", 0.3333, 0.5, 0.163], ["Si", 0.5, 0.8333, 0.163], ["Si", 0.5, 0.3333, 0.163], ["Si", 0.6667, 0.6667, 0.163], ["Si", 0.8333, 0.0, 0.163], ["Si", 0.6667, 0.1667, 0.163], ["Si", 0.8333, 0.5, 0.163], ["Si", 0.0, 0.8333, 0.163], ["Si", 0.0, 0.3333, 0.163], ["C", 1.0, 0.5, 0.1765], ["C", 0.1667, 0.8333, 0.1765], ["C", 0.0, 0.0, 0.1765], ["C", 0.1667, 0.3333, 0.1765], ["C", 0.3333, 0.6667, 0.1765], ["C", 0.3333, 0.1667, 0.1765], ["C", 0.5, 0.5, 0.1765], ["C", 0.6667, 0.8333, 0.1765], ["C", 0.5, 1.0, 0.1765], ["C", 0.6667, 0.3333, 0.1765], ["C", 0.8333, 0.6667, 0.1765], ["C", 0.8333, 0.1667, 0.1765], ["Si", 1.0, 0.5, 0.2173], ["Si", 0.1667, 0.8333, 0.2173], ["Si", 0.0, 0.0, 0.2173], ["Si", 0.1667, 0.3333, 0.2173], ["Si", 0.3333, 0.6667, 0.2173], ["Si", 0.3333, 0.1667, 0.2173], ["Si", 0.5, 0.5, 0.2173], ["Si", 0.6667, 0.8333, 0.2173], ["Si", 0.5, 1.0, 0.2173], ["Si", 0.6667, 0.3333, 0.2173], ["Si", 0.8333, 0.6667, 0.2173], ["Si", 0.8333, 0.1667, 0.2173], ["C", 0.1667, 0.6667, 0.2309], ["C", 0.3333, 0.0, 0.2309], ["C", 0.1667, 0.1667, 0.2309], ["C", 0.3333, 0.5, 0.2309], ["C", 0.5, 0.8333, 0.2309], ["C", 0.5, 0.3333, 0.2309], ["C", 0.6667, 0.6667, 0.2309], ["C", 0.8333, 0.0, 0.2309], ["C", 0.6667, 0.1667, 0.2309], ["C", 0.8333, 0.5, 0.2309], ["C", 0.0, 0.8333, 0.2309], ["C", 0.0, 0.3333, 0.2309], ["H", 0.1667, 0.6667, 0.254], ["H", 0.3333, 0.0, 0.254], ["H", 0.1667, 0.1667, 0.254], ["H", 0.3333, 0.5, 0.254], ["H", 0.5, 0.8333, 0.254], ["H", 0.5, 0.3333, 0.254], ["H", 0.6667, 0.6667, 0.254], ["H", 0.8333, 0.0, 0.254], ["H", 0.6667, 0.1667, 0.254], ["H", 0.8333, 0.5, 0.254], ["H", 0.0, 0.8333, 0.254], ["H", 0.0, 0.3333, 0.254], ["N", 0.2644, 0.9375, 0.8633], ["O", 0.1513, 0.3519, 0.9643], ["B", 0.8621, 0.266, 0.7587], ["N", 0.0051, 0.8319, 0.9263], ["B", 0.1814, 0.2124, 0.7781], ["O", 0.3962, 0.5782, 0.6667], ["O", 0.8787, 0.3715, 0.8984], ["B", 0.0958, 0.5232, 0.77], ["O", 0.3015, 0.9991, 0.8127], ["O", 0.1706, 0.5246, 0.7938], ["O", 0.4209, 0.3435, 0.9185], ["O", 0.4396, 0.108, 0.8968], ["B", 0.7233, 0.2164, 0.9526], ["O", 0.1069, 0.6939, 0.8394], ["O", 0.2091, 0.631, 0.6724], ["B", 0.0568, 0.3753, 0.6398], ["B", 0.3916, 0.9766, 0.7954], ["O", 0.3546, 0.9376, 0.6651], ["B", 0.0264, 0.4299, 0.8965], ["O", 0.0623, 0.3734, 0.6712], ["B", 0.6115, 0.9998, 0.808], ["B", 0.3064, 0.5954, 0.806], ["B", 0.132, 0.801, 0.8588], ["O", 0.3079, 0.6026, 0.8358], ["O", 0.5385, 0.0648, 0.7968], ["B", 0.647, 0.4526, 0.7882], ["B", 0.3984, 0.3488, 0.809], ["O", 0.5482, 0.5108, 0.9666], ["B", 0.0221, 0.5601, 0.8532], ["B", 0.5379, 0.4674, 0.9076], ["B", 0.2491, 0.1342, 0.6807], ["B", 0.4641, 0.5433, 0.6477], ["B", 0.5502, 0.7761, 0.7866], ["O", 0.1705, 0.8532, 0.6289], ["O", 0.6463, 0.7771, 0.8594], ["O", 0.5196, 0.005, 0.6267], ["O", 0.4671, 0.1671, 0.8471], ["O", 0.6541, 0.1286, 0.9292], ["O", 0.8323, 0.1321, 0.6248], ["B", 0.2328, 0.9289, 0.6537], ["B", 0.0916, 0.8639, 0.729], ["B", 0.676, 0.5844, 0.9512], ["N", 0.4391, 0.6515, 0.7908], ["B", 0.6776, 0.2792, 0.7272], ["B", 0.1003, 0.5112, 0.685], ["B", 0.9863, 0.9955, 0.7511], ["O", 0.5135, 0.8643, 0.9284], ["N", 0.1381, 0.6513, 0.7519], ["N", 0.6557, 0.9212, 0.7866], ["B", 0.268, 0.3633, 0.7326], ["B", 0.7516, 0.737, 0.8647], ["O", 0.6624, 0.5556, 0.9222], ["B", 0.314, 0.6342, 0.655], ["B", 0.4994, 0.7823, 0.9528], ["O", 0.3984, 0.3723, 0.7278], ["B", 0.7065, 0.6941, 0.6969], ["N", 0.5202, 0.5049, 0.6279], ["N", 0.1503, 0.3312, 0.6263], ["O", 0.0202, 0.9393, 0.7275], ["O", 0.0233, 0.7682, 0.8774], ["O", 0.6282, 0.8144, 0.9662], ["O", 0.0825, 0.0713, 0.7727], ["O", 0.2042, 0.905, 0.7477], ["B", 0.8411, 0.4287, 0.6396], ["B", 0.2268, 0.8006, 0.7603], ["B", 0.7969, 0.3885, 0.8774], ["N", 0.8126, 0.6877, 0.9641], ["N", 0.0978, 0.5014, 0.8697], ["O", 0.845, 0.668, 0.6263], ["O", 0.1744, 0.9978, 0.669], ["N", 0.6268, 0.9888, 0.8378], ["B", 0.5526, 0.998, 0.9397], ["O", 0.5285, 0.5024, 0.8802], ["B", 0.6389, 0.8843, 0.849], ["O", 0.966, 0.406, 0.7637], ["O", 0.8215, 0.1873, 0.9662], ["B", 0.4138, 0.4495, 0.861], ["B", 0.23, 0.5147, 0.8582], ["O", 0.6404, 0.7764, 0.697], ["B", 0.449, 0.2925, 0.7149], ["O", 0.2856, 0.435, 0.8703], ["N", 0.8053, 0.9886, 0.6686], ["O", 0.8415, 0.5118, 0.6625], ["B", 0.7861, 0.5421, 0.8368], ["B", 0.658, 0.8815, 0.6778], ["B", 0.0666, 0.6332, 0.7244], ["O", 0.778, 0.6938, 0.6729], ["O", 0.335, 0.8505, 0.7799], ["N", 0.3339, 0.1744, 0.9626], ["O", 0.0997, 0.4232, 0.9201], ["O", 0.3347, 0.6795, 0.6273], ["O", 0.9701, 0.9554, 0.9655], ["B", 0.8286, 0.9982, 0.6344], ["B", 0.5218, 0.1958, 0.8746], ["O", 0.7311, 0.4733, 0.8117], ["B", 0.9536, 0.8001, 0.8977], ["O", 0.4441, 0.4195, 0.8346], ["O", 0.7163, 0.5106, 0.7627], ["O", 0.4967, 0.9968, 0.9668], ["O", 0.9633, 0.0026, 0.6256], ["B", 0.8192, 0.6233, 0.6543], ["N", 0.867, 0.4919, 0.8547], ["O", 0.9997, 0.1694, 0.7035], ["O", 0.3625, 0.1695, 0.6995], ["O", 0.3678, 0.6849, 0.9645], ["O", 0.1623, 0.831, 0.964], ["O", 0.0422, 0.7384, 0.7135], ["O", 0.025, 0.512, 0.7077], ["N", 0.7584, 0.2316, 0.7365], ["O", 0.5399, 0.8904, 0.6704], ["O", 0.8569, 0.1592, 0.7764], ["O", 0.6994, 0.8647, 0.6247], ["B", 0.3462, 0.037, 0.8408], ["O", 0.6499, 0.3147, 0.8808], ["O", 0.255, 0.2532, 0.8037], ["O", 0.2054, 0.3995, 0.7112], ["O", 0.2563, 0.8953, 0.9166], ["O", 0.844, 0.956, 0.7527], ["O", 0.0256, 0.4881, 0.9638], ["O", 0.7684, 0.6574, 0.8439], ["O", 0.8277, 0.7962, 0.8891], ["B", 0.7852, 0.0132, 0.7711], ["B", 0.1304, 0.2959, 0.6896], ["B", 0.9224, 0.8254, 0.9517], ["N", 0.2061, 0.2389, 0.6713], ["O", 0.1997, 0.3147, 0.7581], ["B", 0.2155, 0.2537, 0.6407], ["B", 0.9035, 0.0745, 0.6872], ["B", 0.6692, 0.4957, 0.7348], ["B", 0.3843, 0.2644, 0.9417], ["B", 0.3152, 0.9785, 0.8925], ["O", 0.2951, 0.2, 0.6262], ["O", 0.6837, 0.3108, 0.9643], ["O", 0.4988, 0.3707, 0.7883], ["N", 0.602, 0.3498, 0.7206], ["B", 0.0891, 0.4196, 0.9494], ["N", 0.9774, 0.4413, 0.628], ["B", 0.4749, 0.9462, 0.6532], ["O", 0.7106, 0.3463, 0.6261], ["O", 0.6914, 0.6158, 0.7211], ["B", 0.1451, 0.855, 0.9355]]}, "definitions": "The barrier for holes is the channel's valence edge less the insulator's, and that for electrons is the insulator's conduction edge less the channel's. By our own rule, the glass's valence edge passes over one filled level for every 20 anions, which in oxides usually puts it 0.2 to 0.7 eV under the highest, and with nitrogen can put it further. Its conduction edge passes over up to as many empty levels that are spread over fewer than ten atoms.", "run_times": ["r²SCAN and HSE06 on the channel's crystal (8 atoms): 8 s on 16 vCPUs (Intel Xeon).", "melt, quench and vibrations of the glass with PET-MAD, 6 runs (137 atoms): 1,628 to 3,449 s each on 4 vCPUs (AMD EPYC, Intel Xeon).", "r²SCAN relaxation of the glass in the DFT code, 6 runs (137 atoms): 357 to 791 s each on 16 vCPUs (AMD EPYC, Intel Xeon).", "levels of the glass in the DFT code, once with HSE06 and twice with dielectric-dependent PBE0, 6 runs (137 atoms): 206 to 301 s each on 16 vCPUs (AMD EPYC).", "melt and quench of the insulator on the channel with PET-MAD, 10 runs (309 atoms): 656 to 1,966 s each on 16 vCPUs (AMD EPYC, Intel Xeon).", "r²SCAN relaxation of the stack in the DFT code, 10 runs (405 atoms): 210 to 506 s each on 16 vCPUs (Intel Xeon)."]}